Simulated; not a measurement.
{"formula": "VCrGaN", "space_group": "P-3m1", "property": "altermagnetism and spin splitting", "method": {"name": "r²SCAN", "program": "dft", "known_error": "Its classing of a given order agreed with a second analysis for all 137 antiferromagnets in our tests, so it is as sure as the calculated order and structure."}, "notes": ["The remaining notes are on the crystal's structure and ground state.", "r²SCAN can give a metal moments that are too large, or that the real one lacks, and can choose the wrong order."], "caution": "The crystal's structure or ground state is in some doubt; see the notes after the results.", "structure": {"cell": {"a": 2.897, "c": 12.913}, "sites": [["V", "2d", "1/3", "2/3", 0.0858], ["Cr", "2d", "1/3", "2/3", 0.4111], ["Ga", "2d", "1/3", "2/3", 0.7518], ["N", "1a", 0, 0, 0], ["N", "1b", 0, 0, 0.5]], "relaxed_in": "r²SCAN", "starting_structure": "a calculated one from the Open Quantum Materials Database"}, "values": {"is_altermagnet": false, "largest_spin_moment_within_a_sphere_μB": 2.27}, "ground_state": {"method": "r²SCAN", "program": "dft", "energy_above_hull_meV_per_atom": 75, "magnetic_order": "antiferromagnetic"}, "notes_on_the_results": {"notes": ["In the calculated order, spins are opposed in 2/3 of the V–V pairs at 2.78 Å and in 2/3 of the Cr–Cr pairs at 2.84 Å. The real crystal's pattern can be another.", "It isn't an altermagnet, since a translation takes one spin's atoms to the other's, which makes the two spins' bands the same at every k-point. None of the orders that were searched is one.", "The remaining notes are on the crystal's structure and ground state.", "A non-collinear magnetic order, of which none was calculated, is likely to be lower.", "In its magnetic order, a distortion strains the crystal by up to 0.3% and shifts atoms by up to 0.04 Å, which is averaged out in the structure that is given."]}}